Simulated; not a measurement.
{"formula": "DyVO4", "space_group": "I4_1/amd", "property": "effective masses", "method": {"name": "r²SCAN without spin–orbit coupling or phonons, as the bare bands' conductivity masses, averaged over each edge's carriers at 300 K", "program": "Our DFT code and BoltzTraP2 26.3.1"}, "notes": ["A carrier's mass is the harmonic mean over directions.", "The distance to the next band is the least at one k-point, among the states within 0.1 eV of the edge.", "Real 4f levels, which are left out, can lie within the gap, and then take the place of a band edge.", "The remaining notes are on the crystal's structure and ground state.", "Dy is calculated as trivalent, with its 4f electrons held in the core, so their moment and levels are left out. Its PAW file is pslibrary's, regenerated with an added f projector that was set by agreement with VASP.", "The gap in r²SCAN is usually too narrow, but the 4f levels that are left out, above all Pr's and Tb's, can really lie inside a wide gap, and make the real one narrower still."], "caution": "Some of these results are doubtful; see the notes after them.", "structure": {"origin_choice": 2, "cell": {"a": 7.122, "c": 6.269}, "sites": [["Dy", "4a", 0, 0.75, 0.125], ["V", "4b", 0, 0.25, 0.375], ["O", "16h", 0, 0.066, 0.2008]], "relaxed_in": "r²SCAN", "starting_structure": "a measured one from the Crystallography Open Database"}, "values": {"electron_mass_mₑ": 1.2, "electron_masses_by_direction_mₑ": {"in the ab plane": 1.4, "along c": 0.99}, "electron_density_of_states_mass_mₑ": 1.2, "effective_density_of_conduction_states_at_300_K_per_cm3": 3.3e+19, "conduction_bottom_at": "Γ", "distance_to_the_next_conduction_band_eV": 0.61, "hole_mass_mₑ": 4.2, "hole_masses_by_direction_mₑ": {"in the ab plane": 3.5, "along c": 6.8}, "hole_density_of_states_mass_mₑ": 6.3, "effective_density_of_valence_states_at_300_K_per_cm3": 4e+20, "valence_top_at": "Γ", "distance_to_the_next_valence_band_eV": 0.06}, "ground_state": {"method": "r²SCAN", "program": "our DFT code", "energy_above_hull_meV_per_atom": 0, "magnetic_order_without_4f_moments": "none"}, "notes_on_the_results": {"notes": ["The remaining notes are on the crystal's structure and ground state.", "Learned potentials relaxed some other structures of this formula and put them higher, and DFT didn't calculate them, so one may still be lower."], "on_the_method": {"known_error": "We have no test on bands as narrow as its holes', whose masses depend strongly on the functional, and whose real carriers often hop as small polarons."}}, "run_times": {"this_property": ["Our DFT code, r²SCAN single point with band energies, 2 runs (12 atoms, 4×4×4 k-mesh): 6 s (bands at 1 k-point) and 9 s (bands at 40 k-points) on 4 vCPUs (AMD EPYC).", "Our DFT code, r²SCAN single point with band energies, 4 runs (12 atoms, 4×4×4 k-mesh): from 6 s (bands at 255 k-points) to 10 s (bands at 210 k-points) on 16 vCPUs (AMD EPYC), summing to 33 s.", "BoltzTraP2, band interpolation and Boltzmann transport (12 atoms, 7 bands, 477 irreducible k-points): 7 s on 4 vCPUs (Intel Xeon).", "Together these used 10 vCPU-minutes."]}}